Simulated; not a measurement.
{"material": "amorphous SiO₂/largely crystalline HfO₂ with an oxide layer of 75% V and 25% Sn", "family": "dipole layers between amorphous silica and largely crystalline hafnia", "design": {"dopant": "Sn", "codopant": "V", "share": 75}, "added_cations_1e14_per_cm2": {"Sn": 1.81, "V": 5.44}, "method": "Learned potentials made this structure. NEP89 quenched the two films, and PET-MAD relaxed them, and then, with every mass set to 25 u, melted the middle of the stack at 5000 K, held it at 3200 K for 4.5 ps, cooled it to 1400 K in 9 ps and then to 100 K, and relaxed it. r²SCAN at 500 eV (PAW, Γ point, dipole correction) then relaxed it for up to 12 steps, towards 0.12 eV/Å. Atoms tagged 0 stayed where the potentials put them, and those tagged 2 moved as one body. The undoped stacks' and crystalline oxides' values were calculated beforehand in the DFT code, with the same PAW files. A threshold shift is the vacuum step of a blank, which is the same stack with a layer of HfO₂, less this stack's.", "check_against_measurements": "This method missed its check: for six elements, differences between mean shifts were 0.32 V off, where 0.25 was allowed and predicting no change gives 0.44. That supports a large change's direction, and not its size. The other quantities are unchecked. No measured shift was compared for Sn. No measured shift was compared for V.", "limits": "There is no silicon channel, gate metal or fixed charge, and the layer was put at the interface by hand. The potentials have no explicit long-range electrostatics. PET-MAD's energies favour large dipoles more than r²SCAN's do, so it probably exaggerates differences between layers. The slab's free faces can set its gap. The melt's height is fixed by an assumed volume for each oxide, which the added thickness mostly repeats.", "note": "This is one small glass. Its step scatters from glass to glass by 0.6 to 1.2 V, depending on the layer, so only the mean of many is a prediction. A state's shares are as the DFT code divides it among the atoms, and another division would give other shares.", "zero_of_the_shifts": "The blank only adds HfO₂ to HfO₂, which should shift nothing, yet its vacuum step lies 0.26 ± 0.05 V from that of the stack with no layer, for an unknown cause. So the zero of these shifts is unsure by about that much, and those from the blank were mostly more negative than the measured ones. This layer's mean shift is negative from the blank and positive from the stack with no layer, so the calculation doesn't show which way it moves a threshold.", "threshold_shift_of_all_cells_V": {"mean": -0.144, "standard_error": 0.078, "cells": 119, "mean_from_the_stack_with_no_layer": 0.134}, "r2SCAN": {"vacuum_step_hafnia_less_silica_eV": -0.53, "slab_gap_eV": 1.46, "highest_filled_state_shares": {"O": 0.95, "Si": 0.0, "Hf": 0.05, "V": 0.0, "Sn": 0.0}, "lowest_empty_state_shares": {"O": 0.25, "Si": 0.02, "Hf": 0.0, "V": 0.73, "Sn": 0.0}, "threshold_shift_V": -1.366, "largest_force_left_eV_per_angstrom": 0.1, "dopants": {"Sn": {"effective_coordination_number": 4.49, "oxygen_bond_angstrom": 1.995, "share_of_its_oxygens_on_Si": 0.11, "share_of_its_oxygens_on_Hf": 0.44}, "V": {"effective_coordination_number": 3.93, "oxygen_bond_angstrom": 1.724, "share_of_its_oxygens_on_Si": 0.26, "share_of_its_oxygens_on_Hf": 0.48}}, "Si_O_Si_bridges": 43, "oxygens_on_one_Si": 10, "O_O_bonds": 0}, "structure_from_the_learned_potentials": {"cell_angstrom": [10.5, 10.5, 30.0], "elements": "O O O O Si Si O Si Si Si Si O O Si O O O O Si O O O Si O O O Si Si O Si Si Si Si O O O O Si O O O Si O Si O O O O Si O O O O O O Si Si O Si O O O O O Si O O O O Si O O Hf O O O O O O O O O O O O O O Hf O Hf O Hf O O Hf O O O O O Hf Hf O Hf O O O O O Hf O Hf Hf Hf O Hf O Hf O Hf O O O O O O Hf Hf Hf O Hf O O O Hf Hf Hf O O O O Hf Hf O V O O V O O Sn O O O O O O O O Sn O V V O V O V O O O O", "tags": "111001101011111101001001001001000101011101111011100000110100111010100101112111121122211222112212121121212222222112221212121211122212112121121112111111111111111111111111111", "positions_angstrom": [[1.92, 2.622, 9.393], [2.714, 7.54, 13.081], [7.425, 4.586, 14.637], [1.158, 9.436, 7.346], [10.282, 9.322, 8.152], [8.088, 6.476, 11.621], [4.526, 0.185, 12.977], [3.871, 9.848, 6.66], [3.272, 2.004, 10.074], [7.702, 5.45, 6.612], [3.625, 9.84, 9.842], [2.965, 8.515, 16.099], [1.289, 4.14, 11.371], [0.128, 0.27, 12.308], [5.801, 8.474, 12.492], [2.708, 3.428, 13.617], [6.388, 6.367, 6.412], [10.458, 6.64, 13.913], [8.786, 3.986, 9.005], [4.925, 8.612, 6.49], [10.281, 4.447, 9.346], [4.45, 1.598, 8.982], [5.206, 7.167, 7.173], [0.515, 9.217, 12.147], [5.641, 7.363, 8.738], [8.546, 9.056, 5.572], [6.696, 7.963, 13.74], [4.771, 2.083, 7.468], [7.656, 3.997, 5.877], [1.306, 4.087, 9.725], [1.164, 9.407, 5.734], [3.706, 4.853, 8.068], [9.131, 0.048, 5.975], [4.927, 4.903, 9.167], [3.899, 6.18, 7.133], [7.953, 3.336, 10.2], [9.299, 10.493, 7.605], [7.65, 3.69, 11.727], [6.992, 0.293, 11.954], [7.695, 6.833, 13.128], [9.624, 7.906, 7.692], [0.17, 8.137, 10.948], [4.115, 6.435, 11.01], [8.358, 0.986, 12.324], [5.143, 9.916, 10.426], [0.422, 7.996, 5.326], [2.955, 8.58, 10.522], [6.803, 6.276, 10.69], [5.36, 6.275, 9.946], [3.931, 3.467, 7.237], [6.352, 2.299, 7.336], [4.395, 0.877, 6.425], [0.125, 0.099, 5.268], [2.744, 9.601, 5.475], [9.408, 0.387, 13.484], [4.81, 0.936, 14.404], [9.46, 7.758, 6.056], [1.259, 6.932, 11.009], [7.792, 2.586, 6.682], [8.871, 6.288, 5.836], [8.674, 4.965, 12.001], [8.12, 2.52, 12.713], [9.195, 7.456, 11.026], [8.246, 1.367, 5.693], [5.59, 9.984, 11.966], [8.867, 2.793, 7.894], [2.782, 0.542, 10.521], [2.251, 5.004, 8.767], [7.91, 5.144, 8.217], [2.816, 7.315, 11.491], [3.472, 9.816, 8.248], [0.115, 9.161, 9.701], [1.791, 3.044, 19.305], [8.509, 5.945, 21.059], [1.453, 9.478, 24.729], [2.947, 1.252, 18.775], [0.449, 7.898, 20.191], [4.634, 5.057, 13.624], [5.498, 8.999, 17.244], [6.696, 5.98, 24.731], [3.165, 9.393, 21.094], [3.608, 1.118, 15.453], [1.768, 7.728, 22.912], [9.511, 9.483, 24.679], [9.507, 5.987, 24.686], [0.593, 7.544, 16.778], [6.775, 5.751, 17.211], [5.548, 0.73, 24.3], [4.298, 4.237, 22.719], [8.14, 5.983, 23.209], [8.274, 9.621, 21.138], [1.84, 6.627, 19.761], [4.298, 0.73, 22.714], [7.024, 4.232, 22.916], [4.906, 7.902, 20.604], [7.023, 0.731, 22.915], [3.187, 6.124, 21.089], [4.254, 5.99, 24.677], [6.812, 7.737, 19.921], [5.522, 2.085, 20.512], [5.552, 4.232, 24.303], [3.895, 0.656, 20.528], [7.022, 7.732, 22.918], [4.66, 3.906, 20.63], [1.771, 0.73, 22.912], [9.55, 0.732, 22.725], [9.51, 2.481, 24.68], [6.697, 9.482, 24.732], [1.768, 4.234, 22.906], [2.886, 9.479, 23.195], [4.255, 9.483, 24.668], [9.47, 3.867, 20.524], [3.829, 2.193, 17.122], [0.305, 0.73, 24.306], [9.549, 4.234, 22.726], [5.548, 7.731, 24.304], [3.777, 2.934, 11.286], [0.306, 4.231, 24.307], [2.065, 5.886, 17.912], [0.303, 7.729, 24.31], [1.964, 3.373, 17.177], [1.452, 5.976, 24.73], [0.876, 4.827, 19.997], [1.453, 2.484, 24.723], [9.538, 0.809, 11.188], [2.937, 2.564, 21.056], [7.212, 0.729, 20.418], [2.888, 5.982, 23.198], [8.138, 9.482, 23.208], [4.255, 2.482, 24.668], [7.206, 5.846, 19.09], [6.697, 2.481, 24.727], [8.17, 2.402, 21.137], [5.523, 9.947, 20.389], [8.14, 2.481, 23.206], [9.024, 7.849, 20.573], [2.887, 2.483, 23.193], [3.641, 7.82, 18.954], [0.071, 2.371, 19.796], [9.55, 7.728, 22.726], [3.764, 3.866, 18.906], [1.521, 7.558, 14.701], [5.835, 5.37, 15.562], [4.297, 7.73, 22.716], [9.135, 9.522, 15.051], [8.232, 4.18, 19.095], [2.126, 5.645, 15.332], [4.111, 8.007, 17.197], [5.883, 7.287, 14.905], [5.587, 5.614, 20.276], [6.716, 0.146, 16.973], [0.03, 3.657, 13.853], [8.66, 0.185, 16.143], [9.603, 5.365, 16.325], [8.668, 8.03, 15.999], [5.221, 2.478, 13.9], [0.316, 9.28, 14.892], [8.984, 7.014, 18.625], [6.103, 0.283, 15.077], [9.25, 5.159, 14.333], [5.611, 1.652, 17.555], [2.767, 4.953, 16.708], [9.587, 6.934, 16.979], [4.32, 3.995, 16.21], [4.613, 3.641, 12.804], [1.236, 1.387, 12.62], [1.301, 3.17, 12.849], [7.726, 0.251, 18.639], [6.092, 3.947, 11.86], [7.771, 9.144, 14.0], [4.278, 6.354, 16.764]]}, "structure_after_r2SCAN": {"cell_angstrom": [10.5, 10.5, 30.0], "elements": "O O O O Si Si O Si Si Si Si O O Si O O O O Si O O O Si O O O Si Si O Si Si Si Si O O O O Si O O O Si O Si O O O O Si O O O O O O Si Si O Si O O O O O Si O O O O Si O O Hf O O O O O O O O O O O O O O Hf O Hf O Hf O O Hf O O O O O Hf Hf O Hf O O O O O Hf O Hf Hf Hf O Hf O Hf O Hf O O O O O O Hf Hf Hf O Hf O O O Hf Hf Hf O O O O Hf Hf O V O O V O O Sn O O O O O O O O Sn O V V O V O V O O O O", "tags": "111001101011111101001001001001000101011101111011100000110100111010100101112111121122211222112212121121212222222112221212121211122212112121121112111111111111111111111111111", "positions_angstrom": [[1.931, 2.622, 9.399], [2.725, 7.564, 13.106], [7.479, 4.611, 14.66], [1.158, 9.436, 7.346], [10.282, 9.322, 8.152], [8.092, 6.481, 11.63], [4.531, 0.184, 13.107], [3.871, 9.848, 6.66], [3.281, 2.005, 10.089], [7.702, 5.45, 6.612], [3.623, 9.839, 9.853], [3.007, 8.499, 16.218], [1.315, 4.142, 11.374], [0.105, 0.268, 12.33], [5.798, 8.48, 12.584], [2.718, 3.433, 13.638], [6.388, 6.367, 6.412], [10.538, 6.615, 13.973], [8.786, 3.986, 9.005], [4.925, 8.612, 6.49], [10.285, 4.43, 9.348], [4.45, 1.598, 8.982], [5.206, 7.167, 7.173], [0.493, 9.218, 12.158], [5.641, 7.363, 8.738], [8.546, 9.056, 5.572], [6.734, 7.956, 13.797], [4.771, 2.083, 7.468], [7.656, 3.997, 5.877], [1.312, 4.084, 9.725], [1.164, 9.407, 5.734], [3.706, 4.853, 8.068], [9.131, 0.048, 5.975], [4.919, 4.913, 9.177], [3.899, 6.18, 7.133], [7.95, 3.352, 10.206], [9.299, 10.493, 7.605], [7.648, 3.699, 11.739], [6.971, 0.288, 12.037], [7.748, 6.873, 13.137], [9.624, 7.906, 7.692], [0.17, 8.137, 10.953], [4.118, 6.453, 11.028], [8.343, 0.982, 12.38], [5.113, 9.92, 10.517], [0.422, 7.996, 5.326], [2.937, 8.572, 10.505], [6.793, 6.292, 10.713], [5.355, 6.286, 9.958], [3.931, 3.467, 7.237], [6.352, 2.299, 7.336], [4.395, 0.877, 6.425], [0.125, 0.099, 5.268], [2.744, 9.601, 5.475], [9.413, 0.389, 13.53], [4.863, 0.97, 14.509], [9.46, 7.758, 6.056], [1.261, 6.933, 11.039], [7.792, 2.586, 6.682], [8.871, 6.288, 5.836], [8.672, 4.973, 12.007], [8.113, 2.527, 12.723], [9.2, 7.448, 11.013], [8.246, 1.367, 5.693], [5.564, 9.987, 12.061], [8.867, 2.793, 7.894], [2.778, 0.542, 10.521], [2.251, 5.004, 8.767], [7.91, 5.144, 8.217], [2.815, 7.333, 11.514], [3.472, 9.816, 8.248], [0.122, 9.157, 9.7], [1.92, 3.014, 19.462], [8.645, 5.896, 21.179], [1.594, 9.436, 24.872], [3.1, 1.237, 18.906], [0.56, 7.863, 20.304], [4.654, 5.056, 13.684], [5.57, 9.04, 17.301], [6.836, 5.938, 24.875], [3.298, 9.343, 21.224], [3.696, 1.162, 15.592], [1.908, 7.686, 23.055], [9.651, 9.441, 24.822], [9.648, 5.945, 24.83], [0.635, 7.513, 16.836], [6.893, 5.716, 17.311], [5.689, 0.688, 24.443], [4.438, 4.196, 22.862], [8.28, 5.942, 23.353], [8.404, 9.582, 21.267], [1.972, 6.611, 19.908], [4.438, 0.689, 22.857], [7.164, 4.19, 23.059], [5.033, 7.865, 20.752], [7.163, 0.69, 23.059], [3.339, 6.114, 21.214], [4.394, 5.948, 24.82], [6.94, 7.692, 20.054], [5.651, 2.036, 20.64], [5.692, 4.19, 24.447], [4.022, 0.61, 20.678], [7.162, 7.69, 23.061], [4.799, 3.854, 20.771], [1.911, 0.688, 23.055], [9.69, 0.69, 22.869], [9.65, 2.44, 24.824], [6.837, 9.44, 24.875], [1.909, 4.192, 23.049], [3.026, 9.438, 23.339], [4.395, 9.441, 24.812], [9.595, 3.841, 20.668], [3.948, 2.225, 17.278], [0.446, 0.688, 24.45], [9.69, 4.192, 22.87], [5.688, 7.689, 24.447], [3.788, 2.91, 11.314], [0.446, 4.189, 24.45], [2.182, 5.932, 18.036], [0.444, 7.687, 24.453], [2.075, 3.418, 17.322], [1.592, 5.935, 24.873], [1.023, 4.81, 20.134], [1.593, 2.442, 24.866], [9.499, 0.791, 11.222], [3.066, 2.536, 21.193], [7.347, 0.686, 20.562], [3.029, 5.94, 23.342], [8.278, 9.44, 23.351], [4.396, 2.441, 24.811], [7.333, 5.8, 19.211], [6.837, 2.44, 24.871], [8.303, 2.37, 21.268], [5.652, 9.906, 20.546], [8.28, 2.44, 23.349], [9.149, 7.809, 20.715], [3.028, 2.441, 23.337], [3.775, 7.822, 19.063], [0.213, 2.344, 19.96], [9.691, 7.687, 22.869], [3.906, 3.836, 19.033], [1.587, 7.556, 14.779], [5.926, 5.362, 15.685], [4.438, 7.688, 22.859], [9.17, 9.505, 15.137], [8.388, 4.154, 19.208], [2.205, 5.656, 15.443], [4.191, 8.029, 17.305], [5.972, 7.244, 14.974], [5.735, 5.546, 20.402], [6.806, 0.192, 17.057], [0.034, 3.642, 13.836], [8.734, 0.195, 16.22], [9.642, 5.342, 16.373], [8.725, 8.039, 16.102], [5.232, 2.501, 13.943], [0.348, 9.254, 14.947], [9.095, 6.983, 18.727], [6.194, 0.377, 15.161], [9.31, 5.16, 14.387], [5.777, 1.763, 17.59], [2.856, 4.98, 16.828], [9.635, 6.904, 17.065], [4.405, 4.021, 16.317], [4.624, 3.659, 12.848], [1.223, 1.394, 12.603], [1.322, 3.167, 12.847], [7.777, 0.22, 18.746], [6.091, 3.963, 11.879], [7.782, 9.146, 14.106], [4.385, 6.386, 16.86]]}, "run_times": ["melt and quench of 2 cells with the learned potential PET-MAD, 64 runs (171 atoms): 2,137 to 6,844 s each on 4 vCPUs (AMD EPYC, Intel Xeon).", "r²SCAN relaxation, 128 runs (171 atoms): 112 to 1,856 s each on 16 vCPUs (AMD EPYC, Intel Xeon).", "HSE06 single point, 4 runs (171 atoms): 634 to 1,281 s each on 16 vCPUs (AMD EPYC, Intel Xeon)."]}